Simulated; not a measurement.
{"formula": "AuClF2", "space_group": "Pnna", "property": "Bader charges", "method": {"name": "r²SCAN+rVV10, with Bader's analysis of the density", "program": "our DFT code", "known_error": "In our tests on over 100 crystals, our DFT code's and VASP's mean charges of an element differed by 0.01 e in the median, and by about 0.3 e at most, in perchlorates, where our DFT code's match a calculation with all the electrons."}, "notes": ["A Bader charge is not an oxidation state: in a salt it's usually smaller, and in an alloy it also counts how the atoms share the space.", "Our own script averages the atoms' charges, and gives any maximum of the density on a bond between two like atoms of a non-metal or metalloid to those atoms.", "The values leave out spin–orbit coupling.", "The remaining notes are on the crystal's structure and ground state.", "In our tests on compounds of Rh, Ir, Pd, Pt or Au with oxygen or a halogen, the gap in r²SCAN+rVV10 was typically 30 to 50% narrower than HSE06's, which may itself be too wide."], "values": {"mean_charges_e": {"Au": 1.24, "Cl": -0.13, "F": -0.56}, "mean_basin_volumes_Å3": {"Au": 17.6, "Cl": 22.4, "F": 14.8}}, "structure": {"cell": {"a": 7.256, "b": 4.159, "c": 9.306}, "sites": [["Au", "4c", 0.25, 0, 0.0829], ["Cl", "4d", 0.0675, 0.25, 0.25], ["F", "8e", 0.117, 0.2256, 0.9343]], "relaxed_in": "r²SCAN+rVV10", "starting_structure": "a calculated one from the Open Quantum Materials Database"}, "ground_state": {"method": "r²SCAN+rVV10", "program": "our DFT code", "energy_above_hull_meV_per_atom": 0, "magnetic_order": "none"}, "run_times": {"this_property": ["Our DFT code, r²SCAN+rVV10 single point with Bader charges (16 atoms, 144 k-points): 8 s on 16 vCPUs (AMD EPYC)."]}}